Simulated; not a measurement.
{"formula": "Ni3V2O8", "space_group": "Cmce", "property": "the elastic constants, and the bulk, shear and Young's moduli, in HSE06+D3", "method": {"name": "small strains in HSE06, starting from the crystal as relaxed in HSE06+D3", "program": "dft", "run_in": "HSE06+D3", "as_run": ["The DFT code strained the relaxed crystal in HSE06+D3. Its stresses aren't corrected for its coarse k-mesh, since we make no such correction for a magnetic insulator."], "in_general": "The crystal is relaxed in HSE06, with D3 dispersion if its ground state is in HSE06+D3 or has layers, chains or molecules, and strained slightly along each independent direction, in its magnetic order. Each cell's atoms are relaxed on a coarse k-mesh, and r²SCAN's change of stress on a fine one corrects for that, except in magnetic, correlated or nearly gapless insulators. The moduli are Hill's means at 0 K. The DFT code relaxes the crystal and each strained cell's atoms, and gives the stresses. Our own scripts combine them and fit the constants."}, "notes": ["The DFT code strained the relaxed crystal in HSE06+D3. Its stresses aren't corrected for its coarse k-mesh, since we make no such correction for a magnetic insulator."], "caution": "Some of these results are doubtful; see the notes after them.", "values": {"bulk_modulus_in_HSE06+D3_in_GPa": 154, "shear_modulus_in_HSE06+D3_in_GPa": 73, "Young's_modulus_in_HSE06+D3_in_GPa": 190}, "structure": {"cell": {"a": 5.88, "b": 11.31, "c": 8.167}, "sites": [["Ni", "4a", 0, 0, 0], ["Ni", "8e", 0.25, 0.1308, 0.25], ["V", "8f", 0, 0.1239, 0.619], ["O", "8f", 0, -0.0003, 0.2463], ["O", "8f", 0, 0.2498, 0.2304], ["O", "16g", 0.2331, 0.1192, 0.5002]], "relaxed_in": "HSE06+D3", "starting_structure": "a measured one from the Crystallography Open Database"}, "notes_on_the_results": {"notes": ["Elastic constants in GPa (atoms relaxed under strains of about 1%, x along a and y in the plane of a and b, averaged over magnetic domains): C₁₁ = 243, C₁₂ = 106, C₁₃ = 101, C₂₂ = 270, C₂₃ = 105, C₃₃ = 253, C₄₄ = 66.4, C₅₅ = 77.4, C₆₆ = 72.3.", "A polycrystal, by Hill's mean: bulk modulus 154 GPa, shear modulus 73.3 GPa, Young's modulus 190 GPa, Poisson's ratio 0.29."], "on_the_method": {"caveats": ["D3's coefficients change steeply with this crystal's size, which may have given it a false cell, energy, modulus or magnetic order."]}}, "run_times": {"this_calculation": ["HSE06+D3 relaxation in a fixed cell for the elastic constants, 9 runs (26 atoms, 24 k-points, spin-polarised): from 42 s (2 steps) to 3.4 min (5 steps) on 16 vCPUs, summing to 15 min."]}}